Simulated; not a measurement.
{"series": "Permittivity and gap: rutile TiO₂ with n times 1 Sc for Ti and 1 interstitial Li, in the lowest arrangement found, stress-free", "what_changes": "the share", "about": "These values are gathered from the members' own records, and the series may have further members that aren't given here. A pair of members is compared in the methods that have both. The methods disagree on it if two put it in opposite orders, each by more than any stated margin, and it's otherwise too close to tell if one is within that margin. Signs are counted likewise. A percentage is null where the mean size is within the margin. Agreement between methods doesn't show that they're right.", "quantities": [{"quantity": "1000 over the mean static permittivity", "methods_and_checks": [{"for": ["n = 0"], "about": "DFT in VASP at 0 K, in small ordered cells, from structures that the learned potential PET-MAD proposed. Each functional has its own relaxations. A ferroelectric cell's permittivity is that of one frozen domain. So a dopant or strain that makes it more polar can lower it here, and yet raise it at room temperature, by bringing the Curie point nearer. No such permittivity has a check against measurements. Of the checks against measurements that bear on such cells, r²SCAN+rVV10 passed 1 and missed 2, as the members' records say. Undoped rutile TiO₂ is much too soft here. Its permittivity in r²SCAN+rVV10 is about 270 along a and 440 along c, against a measured 90 and 167 at room temperature, and 115 and 251 at 4 K (Samara and Peercy). So it probably turns polar too readily with strain or dopants. In PBEsol even the stress-free crystal distorts, by its vibration at (½, ½, ¼), which the real one doesn't."}, {"for": ["n = 1 in 16 formula units, Ti₁₅ScLiO₃₂", "n = 1 in 8 formula units, Ti₇ScLiO₁₆", "n = 2 in 8 formula units, Ti₆Sc₂Li₂O₁₆"], "about": "DFT in VASP at 0 K, in small ordered cells, from structures that the learned potential PET-MAD proposed. Each functional has its own relaxations. A ferroelectric cell's permittivity is that of one frozen domain. So a dopant or strain that makes it more polar can lower it here, and yet raise it at room temperature, by bringing the Curie point nearer. No such permittivity has a check against measurements. Of the checks against measurements that bear on such cells, r²SCAN+rVV10 passed 1 and missed 3, as the members' records say. It missed the check of changes with doping and alloying. A doped cell is one arrangement in one shape of cell, either of which can decide the sign of a change. Undoped rutile TiO₂ is much too soft here. Its permittivity in r²SCAN+rVV10 is about 270 along a and 440 along c, against a measured 90 and 167 at room temperature, and 115 and 251 at 4 K (Samara and Peercy). So it probably turns polar too readily with strain or dopants. In PBEsol even the stress-free crystal distorts, by its vibration at (½, ½, ¼), which the real one doesn't."}], "members": [{"member": "n = 0", "note": "Its own record lists a doubt.", "r²SCAN+rVV10": 3.1, "PBEsol": 2.1, "LDA": 4.1}, {"member": "n = 1 in 16 formula units, Ti₁₅ScLiO₃₂", "note": "By formal charges, its ions' shifts give a polarisation in µC/cm² of 3 in r²SCAN+rVV10, 4.3 in PBEsol and 2.1 in the LDA. Its own record lists a doubt.", "r²SCAN+rVV10": 6.2, "PBEsol": 4.7, "LDA": 6.8}, {"member": "n = 1 in 8 formula units, Ti₇ScLiO₁₆", "note": "As the cell repeats, its added Sc and Li atoms form endless rows of sites under 4.7 Å apart. By formal charges, its ions' shifts give a polarisation in µC/cm² of 4 in r²SCAN+rVV10, 6.7 in PBEsol and 0 in the LDA. Its own record lists a doubt.", "r²SCAN+rVV10": 6.5, "PBEsol": 8.6, "LDA": 5.7}, {"member": "n = 2 in 8 formula units, Ti₆Sc₂Li₂O₁₆", "note": "As the cell repeats, its added Sc and Li atoms form an endless network of sites under 4.7 Å apart. By formal charges, its ions' shifts give a polarisation in µC/cm² of 5.6 in r²SCAN+rVV10, 5.8 in PBEsol and 3.2 in the LDA. Its own record lists a doubt.", "r²SCAN+rVV10": 18.9, "PBEsol": 17.0, "LDA": 18.2}], "agreement": {"margin": 0.4, "all methods": {"on_each_member's_sign": {"agree": 4, "disagree": 0}, "on_each_pair's_order": {"agree": 5, "disagree": 1}}, "PBEsol against r²SCAN+rVV10": {"on_each_member's_sign": {"agree": 4, "disagree": 0}, "on_each_pair's_order": {"agree": 5, "disagree": 0, "too_close_to_tell": 1}, "mean_difference": -0.575, "mean_absolute_difference_as_percent_of_the_mean_size": 18.7, "mean_absolute_difference_in_changes_between_members_as_percent_of_their_mean_size": 26.2}, "LDA against r²SCAN+rVV10": {"on_each_member's_sign": {"agree": 4, "disagree": 0}, "on_each_pair's_order": {"agree": 5, "disagree": 0, "too_close_to_tell": 1}, "mean_difference": 0.025, "mean_absolute_difference_as_percent_of_the_mean_size": 8.9, "mean_absolute_difference_in_changes_between_members_as_percent_of_their_mean_size": 14.0}}}, {"quantity": "the permittivity between fields of ±1 MV/cm along the most polarisable axis", "methods_and_checks": [{"for": ["n = 0"], "about": "DFT in VASP at 0 K, in small ordered cells, from structures that the learned potential PET-MAD proposed. Each functional has its own relaxations. Of the checks against measurements that bear on such cells, r²SCAN+rVV10 passed none and missed 1, as the members' records say."}, {"for": ["n = 1 in 16 formula units, Ti₁₅ScLiO₃₂", "n = 1 in 8 formula units, Ti₇ScLiO₁₆", "n = 2 in 8 formula units, Ti₆Sc₂Li₂O₁₆"], "about": "DFT in VASP at 0 K, in small ordered cells, from structures that the learned potential PET-MAD proposed. Each functional has its own relaxations. Of the checks against measurements that bear on such cells, r²SCAN+rVV10 passed none and missed 1, as the members' records say. A doped cell is one arrangement in one shape of cell, either of which can decide the sign of a change."}], "members": [{"member": "n = 0", "note": "Its own record lists a doubt.", "r²SCAN+rVV10": 304.0, "PBEsol": 415.0, "LDA": 272.0}, {"member": "n = 1 in 16 formula units, Ti₁₅ScLiO₃₂", "note": "Its own record lists a doubt.", "r²SCAN+rVV10": 190.0, "PBEsol": 243.0, "LDA": 181.0}, {"member": "n = 1 in 8 formula units, Ti₇ScLiO₁₆", "note": "As the cell repeats, its added Sc and Li atoms form endless rows of sites under 4.7 Å apart. The field switches it in r²SCAN+rVV10. Its own record lists a doubt.", "r²SCAN+rVV10": 148.0, "PBEsol": 136.0, "LDA": 130.0}, {"member": "n = 2 in 8 formula units, Ti₆Sc₂Li₂O₁₆", "note": "As the cell repeats, its added Sc and Li atoms form an endless network of sites under 4.7 Å apart. Its own record lists a doubt.", "r²SCAN+rVV10": 74.0, "PBEsol": 85.9, "LDA": 81.5}], "agreement": {"margin": 8.2, "all methods": {"on_each_member's_sign": {"agree": 4, "disagree": 0}, "on_each_pair's_order": {"agree": 6, "disagree": 0}}, "PBEsol against r²SCAN+rVV10": {"on_each_member's_sign": {"agree": 4, "disagree": 0}, "on_each_pair's_order": {"agree": 6, "disagree": 0}, "mean_difference": 41.0, "mean_absolute_difference_as_percent_of_the_mean_size": 26.2, "mean_absolute_difference_in_changes_between_members_as_percent_of_their_mean_size": 56.0}, "LDA against r²SCAN+rVV10": {"on_each_member's_sign": {"agree": 4, "disagree": 0}, "on_each_pair's_order": {"agree": 6, "disagree": 0}, "mean_difference": -12.9, "mean_absolute_difference_as_percent_of_the_mean_size": 9.3, "mean_absolute_difference_in_changes_between_members_as_percent_of_their_mean_size": 17.4}}}, {"quantity": "the gap, in eV", "methods_and_checks": [{"for": ["n = 0"], "about": "DFT in VASP at 0 K, in small ordered cells, from structures that the learned potential PET-MAD proposed. Each functional has its own relaxations, but for the hybrids and any G₀W₀, which are on the r²SCAN+rVV10 structures. Of the checks against measurements that bear on such cells, HSE06 passed 1 and missed none, as the members' records say."}, {"for": ["n = 1 in 16 formula units, Ti₁₅ScLiO₃₂", "n = 1 in 8 formula units, Ti₇ScLiO₁₆", "n = 2 in 8 formula units, Ti₆Sc₂Li₂O₁₆"], "about": "DFT in VASP at 0 K, in small ordered cells, from structures that the learned potential PET-MAD proposed. Each functional has its own relaxations, but for the hybrids and any G₀W₀, which are on the r²SCAN+rVV10 structures. Of the checks against measurements that bear on such cells, HSE06 passed 1 and missed none, as the members' records say. A doped cell is one arrangement in one shape of cell, either of which can decide the sign of a change."}], "members": [{"member": "n = 0", "note": "Its own record lists a doubt.", "r²SCAN+rVV10": 2.21, "PBEsol": 1.87, "LDA": 1.84, "HSE06": 3.4, "dielectric-dependent hybrid": 3.0, "G₀W₀": 3.56}, {"member": "n = 1 in 16 formula units, Ti₁₅ScLiO₃₂", "note": "Its own record lists a doubt.", "r²SCAN+rVV10": 2.32, "PBEsol": 1.98, "LDA": 1.93, "HSE06": 3.49, "dielectric-dependent hybrid": 3.18}, {"member": "n = 1 in 8 formula units, Ti₇ScLiO₁₆", "note": "As the cell repeats, its added Sc and Li atoms form endless rows of sites under 4.7 Å apart. Its own record lists a doubt.", "r²SCAN+rVV10": 2.53, "PBEsol": 2.19, "LDA": 2.1, "HSE06": 3.72, "dielectric-dependent hybrid": 3.49}, {"member": "n = 2 in 8 formula units, Ti₆Sc₂Li₂O₁₆", "note": "As the cell repeats, its added Sc and Li atoms form an endless network of sites under 4.7 Å apart. Its own record lists a doubt.", "r²SCAN+rVV10": 2.88, "PBEsol": 2.5, "LDA": 2.45, "HSE06": 4.11, "dielectric-dependent hybrid": 4.05}], "agreement": {"margin": 0.02, "all methods": {"on_each_member's_sign": {"agree": 4, "disagree": 0}, "on_each_pair's_order": {"agree": 6, "disagree": 0}}, "PBEsol against r²SCAN+rVV10": {"on_each_member's_sign": {"agree": 4, "disagree": 0}, "on_each_pair's_order": {"agree": 6, "disagree": 0}, "mean_difference": -0.35, "mean_absolute_difference_as_percent_of_the_mean_size": 14.1, "mean_absolute_difference_in_changes_between_members_as_percent_of_their_mean_size": 5.4}, "LDA against r²SCAN+rVV10": {"on_each_member's_sign": {"agree": 4, "disagree": 0}, "on_each_pair's_order": {"agree": 6, "disagree": 0}, "mean_difference": -0.405, "mean_absolute_difference_as_percent_of_the_mean_size": 16.3, "mean_absolute_difference_in_changes_between_members_as_percent_of_their_mean_size": 9.9}, "HSE06 against r²SCAN+rVV10": {"on_each_member's_sign": {"agree": 4, "disagree": 0}, "on_each_pair's_order": {"agree": 6, "disagree": 0}, "mean_difference": 1.2, "mean_absolute_difference_as_percent_of_the_mean_size": 48.1, "mean_absolute_difference_in_changes_between_members_as_percent_of_their_mean_size": 8.1}, "dielectric-dependent hybrid against r²SCAN+rVV10": {"on_each_member's_sign": {"agree": 4, "disagree": 0}, "on_each_pair's_order": {"agree": 6, "disagree": 0}, "mean_difference": 0.945, "mean_absolute_difference_as_percent_of_the_mean_size": 38.0, "mean_absolute_difference_in_changes_between_members_as_percent_of_their_mean_size": 55.9}}}]}